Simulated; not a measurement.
{"formula": "RbHg2ScF8", "space_group": "P-1", "property": "refractive index and optical absorption", "method": {"name": "r²SCAN by independent particles, moved to HSE06's gap, without excitons, local fields, phonons or spin–orbit coupling", "program": "dft", "known_error": "In our tests on 54 crystals with direct gaps over 1.2 eV, it missed the refractive index measured below the gap by 3% on average, while Abbe numbers were about a quarter too high, and absorption near the edge was often only half the measured."}, "notes": ["If p, d or f levels of Hg form a band edge, spin–orbit coupling mixes them, which can brighten a weak or forbidden transition, though not one that parity forbids, and can shrink the spread between polarisations.", "The onsets rest on HSE06's gap, which is too narrow in such halides, and leave out excitons, which lower a real edge and so take back part of that error. In our tests on five, that gap lay from 1.5 eV under the measured edge of absorption to 0.3 above it.", "The remaining notes are on the crystal's structure and ground state.", "The gap of a halide in r²SCAN is typically 25 to 35% too narrow, by our tests.", "With spin–orbit coupling a gap in r²SCAN is usually too narrow, so it needn't be nearer the real one than the gap without."], "caution": "Some of these results are doubtful; see the notes after them.", "values": {"refractive_index_at_long_wavelengths": 1.57, "electronic_permittivity": 2.45, "refractive_index_at_589_nm": 1.58, "refractive_index_at_589_nm_by_polarisation": {"at 28° from a": 1.54, "at 36° from b": 1.58, "at 37° from c": 1.63}, "birefringence_at_long_wavelengths": 0.092, "birefringence_at_589_nm": 0.098, "abbe_number": 49, "onset_of_direct_absorption_at_1_per_μm_eV": 5.05, "onset_above_band_gap_eV": 0.66, "onset_of_direct_absorption_at_10_per_μm_eV": 6.14, "direct_absorption_at_589_nm_per_μm": 0, "efficiency_of_an_ideal_solar_cell_0.5_μm_thick_by_direct_absorption_percent": 0.0}, "structure": {"cell": {"a": 4.9, "b": 5.446, "c": 7.705, "alpha": 80.17, "beta": 85.1, "gamma": 87.87}, "sites": [["Rb", "1a", 0, 0, 0], ["Hg", "2i", 0.4544, 0.4664, 0.2463], ["Sc", "1b", 0, 0, 0.5], ["F", "2i", 0.1153, 0.7483, 0.7081], ["F", "2i", 0.1786, 0.8025, 0.3257], ["F", "2i", 0.3325, 0.2283, 0.4875], ["F", "2i", 0.4597, 0.2683, 0.9841]], "relaxed_in": "r²SCAN", "starting_structure": "a calculated one from the Alexandria database"}, "ground_state": {"method": "r²SCAN", "program": "dft", "energy_above_hull_meV_per_atom": 77, "magnetic_order": "none"}, "notes_on_the_results": {"notes": ["Every transition is moved up by 1.34 eV, which makes the least direct gap 4.65 eV, as in HSE06. The band gap in HSE06 is 4.39 eV, and without phonons nothing is absorbed between the two.", "The transition across r²SCAN's least direct gap, at Γ, is forbidden or nearly so: its Kane energy 2|p|²/m is under 0.01 eV. The first transition at that point whose mean Kane energy is 1 eV or more lies 2.42 eV higher.", "Direct absorption that is under 1 per μm, but can still matter in a thick piece, begins at the least direct gap of 4.65 eV.", "Some polarisation reaches 1 per μm at 4.77 eV, and at 5.52 eV all of them do, a spread of 0.75 eV. The first polarisation lies at 46° from a and the last at 35° from c, 73° apart.", "Up to 12 eV, the mean ε₂, smoothed by 0.1 eV, has peaks of 0.96 at 6.5 eV, 2.0 at 8.1 eV and 2.3 at 9.4 eV.", "Spin–orbit coupling, which is left out, narrows the least direct gap by 0.10 eV, and may move the onsets by as much."]}, "run_times": {"this_property": ["HSE06 single point with band energies (12 atoms, 32 k-points, bands at 6 k-points): 8 s on 16 vCPUs (AMD EPYC).", "r²SCAN single point with independent-particle optics (12 atoms, 80 k-points, 105 bands, k·p interpolation between the k-points): 45 s on 4 vCPUs (AMD EPYC).", "r²SCAN single point with independent-particle optics (12 atoms, 80 k-points, 1 k-point for the optics, 26 empty bands): 16 s on 4 vCPUs (AMD EPYC).", "Together these used 6.2 vCPU-minutes."]}}